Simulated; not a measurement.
{"formula": "Th2N2S", "space_group": "P-3m1", "property": "Seebeck coefficient against doping and temperature", "of": {"carriers": "electrons"}, "method": {"name": "Boltzmann equation at a constant relaxation time, on r²SCAN's bands with spin–orbit coupling", "program": "The DFT code and BoltzTraP2 26.3.1", "known_error": "In our only tests with gaps over 1 eV in r²SCAN, on three oxides and TiCoSb, whose gaps reach 2.2 eV, it fell short of all 14 measured coefficients, typically by a third."}, "notes": ["BoltzTraP2 interpolated the bands from 165 k-points that symmetry leaves distinct, and misses further points near the edges by about 1 meV.", "Each mass is that of one parabolic band with as many electrons and the same conductivity or Seebeck coefficient.", "The values without an axis are for grains of all orientations side by side.", "While one sign of carrier conducts, the coefficient depends on how the relaxation time changes with energy, and not on its length. The second set of values has scattering in proportion to the density of states, which in doped crystals missed measurements by more, nearly always falling short, and sometimes had the wrong sign.", "Doping only moves the Fermi level in the static crystal's bands, which is crude at 10²¹ per cm³. Phonon drag and polarons are left out, and whether the crystal can be so doped or so heated isn't calculated.", "The remaining notes are on the crystal's structure and ground state.", "The gap in r²SCAN is typically 20 to 30% too narrow, by our tests."], "caution": "Some of these results are doubtful; see the notes after them.", "structure": {"cell": {"a": 4.017, "c": 6.953}, "sites": [["Th", "2d", "1/3", "2/3", 0.2887], ["N", "2d", "1/3", "2/3", 0.6304], ["S", "1a", 0, 0, 0]], "relaxed_in": "r²SCAN", "starting_structure": "a calculated one from the Materials Project"}, "values": {"net_doping_per_cm3": [1e+18, 1e+19, 1e+20, 1e+21], "seebeck_coefficient_microvolt_per_K": {"300 K": [-449, -256, -96, -44], "600 K": [-547, -351, -172, -81], "900 K": [-618, -421, -236, -113]}, "seebeck_coefficient_with_scattering_by_density_of_states_microvolt_per_K": {"300 K": [-393, -204, -58, -4], "600 K": [-484, -288, -111, -7], "900 K": [-539, -342, -154, -19]}, "seebeck_coefficient_by_axis_microvolt_per_K": {"a": {"300 K": [-449, -255, -95, -43], "600 K": [-546, -350, -170, -78], "900 K": [-616, -418, -233, -108]}, "c": {"300 K": [-449, -256, -97, -47], "600 K": [-550, -354, -176, -88], "900 K": [-627, -430, -246, -128]}}, "conductivity_over_relaxation_time_1e18_per_ohm_m_s": {"300 K": [0.038, 0.38, 3.5, 26], "600 K": [0.035, 0.34, 3.3, 26], "900 K": [0.031, 0.31, 3.0, 24]}, "conductivity_over_relaxation_time_by_axis_1e18_per_ohm_m_s": {"a": {"300 K": [0.043, 0.43, 3.9, 29], "600 K": [0.039, 0.39, 3.7, 28], "900 K": [0.035, 0.35, 3.3, 26]}, "c": {"300 K": [0.028, 0.28, 2.6, 22], "600 K": [0.026, 0.26, 2.5, 21], "900 K": [0.024, 0.24, 2.3, 20]}}, "undoped_seebeck_coefficient_microvolt_per_K": {"900 K": -93}, "undoped_seebeck_coefficient_with_scattering_by_density_of_states_microvolt_per_K": {"900 K": -702}, "undoped_seebeck_coefficient_by_axis_microvolt_per_K": {"a": {"900 K": 65}, "c": {"900 K": -998}}, "undoped_conductivity_over_relaxation_time_1e18_per_ohm_m_s": {"900 K": 0.00027}, "undoped_conductivity_over_relaxation_time_by_axis_1e18_per_ohm_m_s": {"a": {"900 K": 0.00035}, "c": {"900 K": 0.00012}}, "undoped_carriers_of_each_sign_per_cm3": {"900 K": 5000000000000000.0}, "fermi_level_above_the_conduction_band_bottom_eV": {"300 K": [-0.07, -0.01, 0.1, 0.37], "600 K": [-0.2, -0.08, 0.07, 0.35], "900 K": [-0.35, -0.17, 0.02, 0.32]}, "conductivity_mass_in_electron_masses": {"300 K": [0.74, 0.75, 0.81, 1.1], "600 K": [0.81, 0.82, 0.87, 1.1], "900 K": [0.9, 0.9, 0.94, 1.2]}, "seebeck_mass_in_electron_masses": {"300 K": [0.71, 0.71, 0.74, 1.5], "600 K": [0.76, 0.76, 0.8, 1.4], "900 K": [0.88, 0.88, 0.94, 1.4]}, "highest_power_factor_over_relaxation_time_1e10_W_per_m_K2_s": {"300 K": 5.1, "600 K": 17, "900 K": 31}, "doping_at_that_power_factor_per_cm3": {"300 K": 1e+21, "600 K": 1e+21, "900 K": 1e+21}, "seebeck_coefficient_at_that_power_factor_microvolt_per_K": {"300 K": -44, "600 K": -81, "900 K": -113}, "with_a_coefficient_of_at_least_100_microvolt_per_K": {"highest_power_factor_over_relaxation_time_1e10_W_per_m_K2_s": {"300 K": 3.4, "600 K": 12}, "doping_at_that_power_factor_per_cm3": {"300 K": 5e+19, "600 K": 4e+20}, "seebeck_coefficient_at_that_power_factor_microvolt_per_K": {"300 K": -136, "600 K": -100}}, "gap_of_these_bands_eV": 1.68}, "ground_state": {"method": "r²SCAN", "program": "dft", "energy_above_hull_meV_per_atom": 0, "magnetic_order": "none"}, "notes_on_the_results": {"notes": ["The bands have a gap of 1.68 eV, against a gap of 1.73 eV without spin–orbit coupling. r²SCAN puts empty f bands too low and filled ones too high, so these results would be unreliable if the narrow f bands of Th lay near a band edge, which this calculation doesn't tell.", "Within 0.3 eV of their bottom, the conduction bands have minima at Γ (one valley) and at K (2 valleys, 0.29 eV higher). Valleys with a barrier of under 15 meV between them count as one.", "The undoped values hang on the gap, and the coefficient above all on the assumption that electrons and holes have the same relaxation time. At 900 K they hold only for a perfect crystal, since a real one's defects can outnumber so few carriers. At 900 K the coefficient can be tens of μV/K off, since the sums count no state over 18 kT from the Fermi level. At 300 and 600 K the gap is too wide for the sums to give them.", "The highest power factor is sought among the dopings of 10¹⁷ to 10²¹ per cm³ that give the coefficient the carriers' own sign, and leave the Fermi level within 0.5 eV of the gap. At 300, 600 and 900 K it is still rising at one of those limits. At 300 and 600 K its coefficient is under 100 μV/K in size, so the carriers' own conduction of heat would leave a poor thermoelectric."]}, "run_times": {"this_property": ["r²SCAN+SOC single point with band energies, 2 runs (5 atoms, 144 k-points): 14 s (bands at 32 k-points) and 16 s (bands at 54 k-points) on 4 vCPUs (Intel Xeon).", "r²SCAN+SOC single point with band energies (5 atoms, 144 k-points, bands at 115 k-points): 13 s on 16 vCPUs (AMD EPYC).", "BoltzTraP2, band interpolation and Boltzmann transport (5 atoms, 5 bands, 165 irreducible k-points): 6 s on 4 vCPUs (AMD EPYC).", "BoltzTraP2, band interpolation and search for valleys (5 atoms, 5 bands, 165 irreducible k-points): 3 s on 4 vCPUs (AMD EPYC).", "Together these used 6.1 vCPU-minutes."]}}